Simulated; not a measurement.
{"formula": "Y3In3TiS8", "space_group": "R-3m", "property": "Bader charges", "method": {"name": "r²SCAN+rVV10, with Bader's analysis of the density", "program": "our DFT code", "known_error": "In our tests on over 100 crystals, our DFT code's and VASP's mean charges of an element differed by 0.01 e in the median, and by about 0.3 e at most, in perchlorates, where our DFT code's match a calculation with all the electrons."}, "notes": ["Sites are numbered by element in the order of the structure's list, and are given only where an element's atoms differ by 0.05 e or more.", "A Bader charge is not an oxidation state: in a salt it's usually smaller, and in an alloy it also counts how the atoms share the space.", "Our own script averages the atoms' charges, and gives any maximum of the density on a bond between two like atoms of a non-metal or metalloid to those atoms.", "Electrons between the atoms, as in an electride, count as an atom's unless the density has a maximum there."], "caution": "The crystal's structure or ground state is in some doubt; see the notes after the results.", "structure": {"cell": {"a": 7.699, "c": 22.014}, "sites": [["Y", "9d", 0.5, 0, 0.5], ["In", "9e", 0.5, 0, 0], ["Ti", "3b", 0, 0, 0.5], ["S", "6c", 0, 0, 0.2359], ["S", "18h", 0.1523, 0.8477, 0.5656]], "relaxed_in": "r²SCAN+rVV10", "starting_structure": "a calculated one from the Alexandria database"}, "values": {"mean_charges_e": {"Y": 1.99, "In": 0.75, "Ti": 1.87, "S": -1.26}, "charges_of_unlike_sites_e": {"S1": -1.34, "S2": -1.24}, "mean_basin_volumes_Å3": {"Y": 14.3, "In": 27.0, "Ti": 9.4, "S": 29.4}}, "ground_state": {"method": "r²SCAN+rVV10", "program": "our DFT code", "energy_above_hull_meV_per_atom": 99, "magnetic_order": "none"}, "notes_on_the_results": {"notes": ["The basins leave out 2% of the cell, where the density is under 0.001 electrons per bohr³.", "The remaining notes are on the crystal's structure and ground state.", "The ground state's bands, in r²SCAN+rVV10, touch or overlap only slightly, and that functional can close a real gap."]}, "run_times": {"this_property": ["Our DFT code, r²SCAN+rVV10 single point with Bader charges (15 atoms, 245 k-points): 13 s on 16 vCPUs (AMD EPYC)."]}}